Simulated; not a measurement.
{"property": "core-level binding energies and their shifts (XPS)", "surface": "bare Cu(111)", "species": "AlMe2F (fluorodimethylaluminium), adsorbed whole. Its Al is bonded to 2 Cu of the surface; its F is bonded to 1 Cu of the surface.", "structure_from": "r²SCAN+rVV10 in our DFT code relaxed it, after a search with a learned potential. It's the lowest structure found in which the adsorbate stays whole, and its reactions, which may lead lower, weren't searched for. In that functional it lies at -1.06 eV from the clean slab and the free adsorbate.", "series": ["Core levels after adsorption of compounds of Al on bare Cu(111), changing the ligands", "Core levels after adsorption of AlMe2F on the metals, nitrides and oxides that meet in selective deposition, changing the surface"], "slab": "The slab was cut from the bulk crystal, with 4 atomic layers. The lowest 2 are held at the bulk's places. Here its cell has 64 Cu, Al, 2 C, 6 H and F in all, on 0.88 nm², which makes 1.14 of the added species per nm².", "definition": "A binding energy is the energy that takes one electron out of that atom's core shell, with the other electrons relaxed and the nuclei held, as in the main line of an X-ray photoelectron spectrum (XPS). It counts from the Fermi level. For a shift from a gas, the clean face's work function is added. A shift is this line less the other, so that a positive one is a higher binding energy. Its initial-state part is the change in the depth of the shell's Kohn–Sham level without a hole, and its final-state part is the rest, which is negative where the hole is better screened. Satellites, multiplets and vibrations are left out.", "method": "Plane-wave PAW DFT in VASP 6.6.1, in r²SCAN, RPBE and PBEsol, all on that one structure, with a cutoff of 450 eV, real-space projectors, Gaussian smearing of 0.15 eV, a shifted 4×4 mesh, and the Coulomb kernel cut off across the vacuum. The PAW files are Cu, Al_GW, C, H and F. Each energy is the difference of two self-consistent total energies, with and without the hole (ΔSCF). The hole is spherical and has no spin, and the rest of the core is frozen. The runs have no spin. The electron goes to the Fermi level. Our own classical correction, for a charge and its mirror image with the calculated dipole, takes out the repulsion of the hole's periodic images. Charges are Bader's, from critic2, and count the hole's own. They're only a rough guide to a shift, since a hole makes its atom's basin swell, and the border between two atoms of one element moves easily. So a species' gain of Bader electrons overstates what the hole draws from the slab, most of all where its atom is bonded to the surface. A bond here is a distance within about 0.4 Å of the sum of two covalent radii.", "scale": "The calculation gives only differences, so each functional is made to match one measured line of each element, which no shift depends on: Al 2p3/2 at 72.7 eV from the Fermi level in aluminium (as given by Preobrajenski et al., 2021); F 1s at 694.31 eV in HF gas (as given by Beach, 1985); C 1s at 290.84 eV in CH4 gas (as given by Wang and Chong, 2025); Cu 2p3/2 at 932.7 eV from the Fermi level in copper (as given by the X-Ray Data Booklet).", "known_errors": "Our lab check was on faces of metals, clean and with atoms or small molecules. r²SCAN missed 19 measured shifts of the substrate's own top atoms by 0.07 eV on average, or 20% of their mean size (RPBE by 0.06 eV and PBEsol by 0.06 eV), and by 0.1 at most, and had the right sign in 15 of the 15 of 0.2 eV or more. It missed 34 binding energies by 0.20 eV on average, or 0.05% (RPBE by 0.26 eV and PBEsol by 0.27 eV), and by 0.7 at most. In a change of those from one species or surface to another it missed by 0.29 eV, or 23% of the changes' mean size. That met our own marks. It had no case like this one, with such a species on this sort of substrate, so these values' errors may be larger. The scale of Al is set in a metallic crystal, and carries over to other materials less well. On such scales r²SCAN's binding energies of gases were off from measurements by -0.1 to +0.1 eV for Sn, -1.2 to -0.3 eV for Ti, -1.1 to -0.3 eV for Cr, +0.3 to +0.4 eV for Fe and +0.2 to +0.9 eV for Co (at most 0.3%), and no other element was tested. A distance between such a line and another element's has that error too, and shifts between like compounds should be surer. On the molecules by which we chose the PAW files, r²SCAN's shifts differed on average from those of all-electron PySCF, whose whole core relaxes, by 0.15 eV for Al (6%; 6 molecules; 0.09 eV in the final-state part alone), 0.03 eV for F (3%; 8 molecules; 0.01 eV in the final-state part alone), 0.05 eV for C (1%; 10 molecules; 0.03 eV in the final-state part alone) and 0.09 eV for Cu (16%; 3 molecules; 0.10 eV in the final-state part alone). In tests on Al, Cu or Ru, a line moved by 0.02 eV on average and 0.07 at most with the holes twice as far apart, at the same coverage (6 holes, in PBEsol); by 0.01 eV on average and 0.02 at most with a finer k-mesh (6 holes, in PBEsol); by 0.04 eV on average and 0.14 at most with a cutoff of 600 eV and exact projectors (6 holes, in r²SCAN). At the top of a tall species the holes' distance moved one by 0.11 eV. No thicker slab of a metal was tested. No shift of a surface species from a free molecule was checked against measurements, and such a one also has the error of the face's vacuum level. The lines are for this coverage, and include the field of the species in the other cells. In three PBEsol tests outside metals, a quarter of the coverage moved a line by 0.14 to 0.37 eV, or 14 to 27% of the species' change to the vacuum level. A line also depends on its structure: bonds 0.02 Å shorter moved one molecule's Hf 4f by 0.22 eV.", "substrate": {"about": "Its own lines are of a hole in a supercell of 64 atoms of the bulk crystal, at the slab's calculated lattice. The scales' crystals have lattices of their own, so even a pure metal's line can differ a little from the one that sets its scale.", "binding_energy_eV": {"Cu 2p3/2": {"r²SCAN": 932.8, "RPBE": 932.81, "PBEsol": 932.81}}, "clean_face's_work_function_eV": {"r²SCAN": 4.85, "RPBE": 4.61, "PBEsol": 4.92}, "work_function_with_the_species_in_r²SCAN_eV": 4.83}, "lines": [{"line": "Al 2p3/2", "atom": "Al1", "which_is": "Al in AlMe2F, bonded to F and 2 C, and to 2 Cu of the surface", "atoms_like_it_with_itself": 1, "bond_lengths_ang": {"F": [1.73], "C": [1.97, 1.97], "surface Cu": [2.67, 2.68]}, "height_over_the_clean_face's_outermost_heavy_atom_ang": 2.3, "binding_energy_eV": {"r²SCAN": 72.52, "RPBE": 72.58, "PBEsol": 72.5}, "shifts": [{"from": "free AlMe2F's Al bonded to F and 2 C", "eV": {"r²SCAN": -3.09, "RPBE": -3.18, "PBEsol": -2.98}, "initial-state_part_in_r²SCAN_eV": -0.01, "final-state_part_in_r²SCAN_eV": -3.08}], "in_r²SCAN": {"bader_charge_without_and_with_the_hole_e": [2.25, 1.92], "species'_gain_of_bader_electrons_with_the_hole": 0.98, "correction_for_the_hole's_images_already_included_eV": -0.03}}, {"line": "F 1s", "atom": "F2", "which_is": "F in AlMe2F, bonded to Al, and to Cu of the surface", "atoms_like_it_with_itself": 1, "bond_lengths_ang": {"Al": [1.73], "surface Cu": [2.17]}, "height_over_the_clean_face's_outermost_heavy_atom_ang": 2.2, "binding_energy_eV": {"r²SCAN": 684.19, "RPBE": 684.15, "PBEsol": 684.18}, "shifts": [{"from": "free AlMe2F's F bonded to Al", "eV": {"r²SCAN": -2.31, "RPBE": -2.46, "PBEsol": -2.26}, "initial-state_part_in_r²SCAN_eV": 0.78, "final-state_part_in_r²SCAN_eV": -3.09}], "in_r²SCAN": {"bader_charge_without_and_with_the_hole_e": [-0.86, -0.08], "species'_gain_of_bader_electrons_with_the_hole": 0.43, "correction_for_the_hole's_images_already_included_eV": -0.04}}, {"line": "C 1s", "atom": "C3", "which_is": "C in AlMe2F, bonded to 3 H and Al", "atoms_like_it_with_itself": 2, "bond_lengths_ang": {"H": [1.09, 1.09, 1.1], "Al": [1.97]}, "height_over_the_clean_face's_outermost_heavy_atom_ang": 3.0, "binding_energy_eV": {"r²SCAN": 282.78, "RPBE": 282.88, "PBEsol": 282.84}, "shifts": [{"from": "free AlMe2F's C bonded to 3 H and Al", "eV": {"r²SCAN": -2.31, "RPBE": -2.44, "PBEsol": -2.28}, "initial-state_part_in_r²SCAN_eV": 0.09, "final-state_part_in_r²SCAN_eV": -2.4}], "in_r²SCAN": {"bader_charge_without_and_with_the_hole_e": [-0.73, -1.37], "species'_gain_of_bader_electrons_with_the_hole": 0.39, "correction_for_the_hole's_images_already_included_eV": -0.12}}, {"line": "Cu 2p3/2", "atom": "Cu4", "which_is": "surface Cu bonded to 9 Cu, and to F of the species", "atoms_like_it_with_itself": 1, "bond_lengths_ang": {"Cu": "2.53 to 2.55", "species F": [2.17]}, "height_over_the_clean_face's_outermost_heavy_atom_ang": 0.1, "binding_energy_eV": {"r²SCAN": 932.47, "RPBE": 932.46, "PBEsol": 932.47}, "shifts": [{"from": "the substrate's own line", "eV": {"r²SCAN": -0.34, "RPBE": -0.35, "PBEsol": -0.34}, "initial-state_part_in_r²SCAN_eV": -0.34, "final-state_part_in_r²SCAN_eV": 0.0}], "in_r²SCAN": {"bader_charge_without_and_with_the_hole_e": [0.13, 0.64], "correction_for_the_hole's_images_already_included_eV": 0.0}}, {"line": "Cu 2p3/2", "atom": "Cu5", "which_is": "surface Cu bonded to 9 Cu, and to Al of the species", "atoms_like_it_with_itself": 2, "bond_lengths_ang": {"Cu": "2.50 to 2.55", "species Al": [2.68]}, "height_over_the_clean_face's_outermost_heavy_atom_ang": 0.0, "binding_energy_eV": {"r²SCAN": 932.72, "RPBE": 932.73, "PBEsol": 932.72}, "shifts": [{"from": "the substrate's own line", "eV": {"r²SCAN": -0.08, "RPBE": -0.09, "PBEsol": -0.09}, "initial-state_part_in_r²SCAN_eV": -0.12, "final-state_part_in_r²SCAN_eV": 0.04}], "in_r²SCAN": {"bader_charge_without_and_with_the_hole_e": [-0.14, 0.36], "correction_for_the_hole's_images_already_included_eV": 0.0}}], "agreement_of_the_functionals": {"shifts_whose_sign_they_agree_on": 4, "shifts_whose_sign_they_disagree_on": 0, "other_shifts_within_0.1_eV_of_zero_in_one_or_more": 1, "their_mean_span": "0.11 eV, or 7% of the shifts' mean size"}, "clean_face's_top_atoms'_binding_energies_in_r²SCAN_eV": ["Cu bonded to 9 Cu, 0.0 Å deep: 932.48", "Cu bonded to 12 Cu, 2.0 Å deep: 932.77"], "structure": {"about": "In Å, with z along the outward normal. The atoms with lines are numbered, and the rest of the species and the slab's nearest atoms follow.", "cell_ang": [[10.07, 0.0, 0.0], [-5.035, 8.721, 0.0], [0.0, 0.0, 21.0]], "atoms": ["Al1 0.00 0.00 0.00", "F2 1.49 0.86 -0.07", "C3 0.24 -1.82 0.72", "Cu4 1.50 0.88 -2.24", "Cu5 -1.05 0.86 -2.31", "H 0.41 -1.68 1.80", "H 1.09 -2.38 0.33", "H -0.65 -2.44 0.61", "C -1.45 1.14 0.69", "H -1.24 1.24 1.77", "H -2.44 0.68 0.60", "H -1.51 2.15 0.29", "Cu -2.28 1.59 -4.35", "Cu -2.30 -1.31 -2.32", "Cu 0.24 1.59 -4.33", "Cu -1.02 -0.58 -4.36", "Cu -3.56 0.87 -2.33", "Cu 0.21 -1.31 -2.32", "Cu 2.74 1.59 -4.33", "Cu 2.75 3.07 -2.33", "Cu 4.02 0.87 -2.33", "Cu -2.29 3.06 -2.34", "Cu 0.22 3.08 -2.34", "Cu 2.76 -1.32 -2.34", "Cu 1.49 -0.58 -4.33", "Cu -3.55 5.23 -2.33", "Cu 4.00 5.23 -2.33", "Cu -3.54 -0.58 -4.35", "Cu -1.02 3.77 -4.36", "Cu 1.50 3.78 -4.36"]}, "run_times": ["the ground state of a slab in VASP, in PBEsol and then RPBE and then r²SCAN (74 atoms): 2,276 s on 16 vCPUs (AMD EPYC).", "a core hole of a slab in VASP, in PBEsol and then RPBE and then r²SCAN, 5 runs (74 atoms): 1,730 to 2,335 s each on 16 vCPUs (AMD EPYC)."]}